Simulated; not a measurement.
{"formula": "Y5Pd2Te2", "space_group": "Cmce", "property": "plasma frequency and Fermi velocity", "method": {"name": "r²SCAN+rVV10", "program": "The DFT code and BoltzTraP2 26.3.1", "known_error": "In our tests on 28 metals, its plasma frequencies missed the measured ones by 13% in the median and were mostly too high, most of all in the magnets Fe and FeSn, at 1.7 and 2.6 times the measured."}, "notes": ["BoltzTraP2 interpolated the bands from 3684 irreducible k-points. The sums over the Fermi surface are at 300 K, without spin–orbit coupling. The plasma frequency is Drude's, unscreened. All electrons are taken to have one mean free path λ, which isn't calculated. Correlations that make electrons heavier are left out."], "caution": "The crystal's structure or ground state is in some doubt; see the notes after the results.", "structure": {"cell": {"a": 15.567, "b": 7.802, "c": 7.744}, "sites": [["Y", "4a", 0, 0, 0], ["Y", "16g", 0.1228, 0.1603, 0.3415], ["Pd", "8f", 0, 0.1363, 0.6349], ["Te", "8d", 0.2068, 0, 0]], "relaxed_in": "r²SCAN+rVV10", "starting_structure": "a calculated one from the Alexandria database"}, "values": {"plasma_frequency_eV": 1.97, "rms_fermi_velocity_1e5_m_per_s": 2.12, "resistivity_times_mean_free_path_1e-16_ohm_m2": 30.2, "lowest_plasma_frequency_eV": 1.49, "highest_plasma_frequency_eV": 2.26, "resistivity_times_mean_free_path_along_best_axis_1e-16_ohm_m2": 24.3, "resistivity_times_mean_free_path_along_worst_axis_1e-16_ohm_m2": 44.8}, "ground_state": {"method": "r²SCAN+rVV10", "program": "dft", "energy_above_hull_meV_per_atom": 21, "magnetic_order": "none", "kind_of_order_is_decided_in_this_method": false}, "notes_on_the_results": {"notes": ["The plasma frequency is 2.26 eV along c, 2.06 along b and 1.49 along a, with a root mean square of 1.97. On their own k-mesh, these sums have 0.86 states per eV and atom at the Fermi level.", "The resistivity times λ is 24.3 × 10⁻¹⁶ Ω m² along c, 27.9 along b and 44.8 along a, with a harmonic mean of 30.2.", "The remaining notes are on the crystal's structure and ground state.", "The magnetic order is undecided, since the lowest states are too close to rank with confidence."]}, "run_times": {"this_property": ["r²SCAN+rVV10 single point with band energies, 16 runs (18 atoms, 90 k-points): from 14 s (bands at 36 k-points) to 95 s (bands at 320 k-points) on 16 vCPUs (AMD EPYC), summing to 18 min.", "BoltzTraP2, band interpolation and Boltzmann transport, 5 runs (18 atoms, 11 bands): from 2 s (36 irreducible k-points) to 13 s (1,385 irreducible k-points) on 4 vCPUs (AMD EPYC), summing to 27 s.", "BoltzTraP2, band interpolation and Boltzmann transport (18 atoms, 11 bands, 3,684 irreducible k-points): 43 s on 32 vCPUs (Intel Xeon).", "Together these used 5.3 vCPU-hours."]}}